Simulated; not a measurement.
{"formula": "Ti5Mo4Zn", "space_group": "P4/mmm", "property": "electric field gradients and quadrupole couplings", "method": {"name": "r²SCAN", "program": "dft", "known_error": "In our tests on 74 crystals, 83 quadrupole couplings of various elements lay typically 10% from the measured ones, and within 25% four times in five, though small ones can be far off."}, "notes": ["The gradients are for atoms at rest. Vzz is the tensor's principal value of largest size. A coupling is the size of eQVzz/h, for the isotope's tabulated quadrupole moment Q (Stone, IAEA, INDC(NDS)-0833, 2021). A site's number counts its element's sites in the structure's order."], "values": {"sites": {"Ti1": {"Vzz_1e21_V_per_m2": 0.58, "asymmetry": 0.0, "isotope": "49Ti", "quadrupole_coupling_size_MHz": 3.44, "highest_NQR_line_MHz": 0.737}, "Ti2": {"Vzz_1e21_V_per_m2": -0.5, "asymmetry": 0.0, "isotope": "49Ti", "quadrupole_coupling_size_MHz": 2.97, "highest_NQR_line_MHz": 0.637}, "Ti3": {"Vzz_1e21_V_per_m2": 1.74, "asymmetry": 0.0, "isotope": "49Ti", "quadrupole_coupling_size_MHz": 10.4, "highest_NQR_line_MHz": 2.23}, "Mo1": {"Vzz_1e21_V_per_m2": -0.61, "asymmetry": 0.0, "isotope": "95Mo", "quadrupole_coupling_size_MHz": 0.324, "highest_NQR_line_MHz": 0.097}, "Mo2": {"Vzz_1e21_V_per_m2": 5.97, "asymmetry": 0.0, "isotope": "95Mo", "quadrupole_coupling_size_MHz": 3.17, "highest_NQR_line_MHz": 0.952}, "Zn": {"Vzz_1e21_V_per_m2": -4.07, "asymmetry": 0.0, "Vzz_axis": "along c (towards a neighbouring Mo)", "isotope": "67Zn", "quadrupole_coupling_size_MHz": 12.0, "highest_NQR_line_MHz": 3.6}}}, "structure": {"cell": {"a": 3.189, "c": 15.452}, "sites": [["Ti", "1a", 0, 0, 0], ["Ti", "2g", 0, 0, 0.2025], ["Ti", "2g", 0, 0, 0.3952], ["Mo", "2h", 0.5, 0.5, 0.0992], ["Mo", "2h", 0.5, 0.5, 0.3035], ["Zn", "1d", 0.5, 0.5, 0.5]], "relaxed_in": "r²SCAN", "starting_structure": "a calculated one from the Alexandria database"}, "ground_state": {"method": "r²SCAN", "program": "dft", "energy_above_hull_meV_per_atom": 74, "magnetic_order": "none"}, "notes_on_the_results": {"notes": ["At Ti1, Ti2, Ti3, Mo1 and Mo2, a coarser mesh of k-points may change the gradient by up to a quarter, or by 0.04 × 10²¹ V/m² where it is small."]}, "run_times": {"this_property": ["r²SCAN single point with electric field gradients (10 atoms, 2,592 k-points): 19 s on 16 vCPUs (AMD EPYC).", "r²SCAN single point with electric field gradients (10 atoms, 1,176 k-points): 33 s on 4 vCPUs (AMD EPYC).", "Together these used 7.3 vCPU-minutes."]}}